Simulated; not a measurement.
{"formula": "Rb2Zr3OF12", "space_group": "R-3m", "property": "dielectric response", "method": {"name": "r²SCAN perturbation theory, at 0 K", "program": "dft", "known_error": "In our tests against measurements, in r²SCAN, electronic permittivities under 5, in transition metals' compounds, were typically 10% off (4 crystals), and static ones under 20 were 4% off (85, mostly measured at room temperature)."}, "notes": ["The indices and the reflectance, at normal incidence, hold well below the gap and above the vibrations, and the polarisability is by Clausius and Mossotti's relation. A single permittivity is a mean over directions, and the single index and the reflectance follow from the mean electronic permittivity. The principal indices are listed lowest first, and the birefringence is their spread.", "Tensors have x along a and y in the plane of a and b, and a Born tensor is that of the atom at its site's listed position, with a row for each direction of the field. An element's sites are numbered in the structure's order.", "The listed frequencies are harmonic, at Γ and transverse, with each degenerate set given once. Stability away from Γ wasn't calculated.", "The remaining notes are on the crystal's structure and ground state.", "The gap of a halide in r²SCAN is typically 25 to 35% too narrow, by our tests."], "values": {"static_permittivity": 9.96, "electronic_permittivity": 2.51, "ionic_permittivity": 7.45, "refractive_index": 1.58, "principal_refractive_indices": [1.564, 1.594, 1.594], "birefringence": 0.029, "reflectance_below_the_gap": 0.051, "electronic_polarisability_Å3_per_formula_unit": 20.6, "static_permittivity_tensor": [[11.2, 0, 0], [0, 11.2, 0], [0, 0, 7.57]], "electronic_permittivity_tensor": [[2.54, 0, 0], [0, 2.54, 0], [0, 0, 2.45]], "born_charges_e": [{"site": "Rb1", "mean": 1.33, "tensor": [[1.55, 0, 0], [0, 1.55, 0], [0, 0, 0.88]]}, {"site": "Rb2", "mean": 1.32, "tensor": [[1.22, 0, 0], [0, 1.22, 0], [0, 0, 1.52]]}, {"site": "Rb3", "mean": 1.33, "tensor": [[1.2, 0, 0], [0, 1.2, 0], [0, 0, 1.6]]}, {"site": "Zr", "mean": 4.72, "tensor": [[5.24, -0.73, -0.11], [-0.73, 4.4, 0.06], [0.06, -0.03, 4.51]]}, {"site": "O", "mean": -2.12, "tensor": [[-2.73, 0, 0], [0, -2.73, 0], [0, 0, -0.89]]}, {"site": "F1", "mean": -1.17, "tensor": [[-0.99, 0, 0], [0, -0.79, -0.39], [0, -0.18, -1.73]]}, {"site": "F2", "mean": -1.36, "tensor": [[-1.17, -0.88, 0.01], [-0.88, -2.19, -0.01], [0, 0, -0.71]]}, {"site": "F3", "mean": -1.18, "tensor": [[-0.84, 0.12, 0.06], [0.12, -0.7, -0.04], [0, 0, -2.02]]}, {"site": "F4", "mean": -1.18, "tensor": [[-1.32, -0.19, -0.18], [-0.19, -1.54, 0.1], [-0.13, 0.08, -0.7]]}], "infrared_active_frequencies_cm-1": [45, 53, 78, 83, 101, 112, 121, 143, 150, 164, 192, 206, 214, 222, 239, 250, 290, 299, 313, 315, 335, 337, 377, 399, 419, 423, 461, 470, 512, 531, 655], "permittivity_that_each_adds": [0.28, 0.97, 0.03, 0.06, 0.7, 0.34, 0.0, 0.05, 0.01, 1.77, 0.56, 0.04, 0.03, 0.0, 0.6, 0.03, 0.0, 0.03, 0.15, 0.34, 0.0, 0.43, 0.16, 0.03, 0.0, 0.19, 0.09, 0.41, 0.05, 0.03, 0.06], "other_optical_frequencies_cm-1": [58, 71, 88, 115, 116, 124, 137, 150, 169, 173, 173, 179, 180, 194, 219, 227, 247, 260, 276, 281, 288, 295, 313, 330, 332, 339, 349, 365, 380, 383, 398, 412, 413, 434, 508, 516, 530, 589, 661], "highest_polar_longitudinal_frequency_cm-1": 679}, "structure": {"cell": {"a": 7.741, "c": 29.829}, "sites": [["Rb", "3a", 0, 0, 0], ["Rb", "3b", 0, 0, 0.5], ["Rb", "6c", 0, 0, 0.1371], ["Zr", "18h", 0.151, 0.849, 0.273], ["O", "6c", 0, 0, 0.2876], ["F", "18f", 0.3513, 0, 0], ["F", "18h", 0.1119, 0.8881, 0.5944], ["F", "18h", 0.1439, 0.8561, 0.2065], ["F", "18h", 0.1636, 0.8364, 0.9257]], "relaxed_in": "r²SCAN", "starting_structure": "a measured one from the Crystallography Open Database"}, "ground_state": {"method": "r²SCAN", "program": "dft", "energy_above_hull_meV_per_atom": 0, "magnetic_order": "none"}, "notes_on_the_results": {"notes": ["Of the 7.45 that the ions add to the mean permittivity, 1.77 comes from the vibration at 164 cm⁻¹ (kinetic energy 70% F and 26% Zr), 0.97 from that at 53 cm⁻¹ (80% Rb and 13% F) and 0.70 from that at 101 cm⁻¹ (82% Rb and 14% F). The lowest vibration that adds 0.1 or more is at 45 cm⁻¹ (92% Rb), and adds 0.28. The polar vibrations' mean frequency, weighted by what each adds and taken over inverse squares, is 103 cm⁻¹.", "The lowest optical vibration's kinetic energy is 92% Rb, and the highest one's 76% O and 21% F.", "The structure's symmetry forbids piezoelectricity."]}, "run_times": {"this_property": ["r²SCAN DFPT Γ-point phonons, permittivity and Born charges with their ground state (36 atoms, 25 k-points, further k-points of its own for the field's response): 3.4 min on 16 vCPUs (Intel Xeon)."]}}